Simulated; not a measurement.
{"series": "SiH2N(CH3)2* → SiHN(CH3)2* + H*, on the clean faces of conductors", "what_changes": "the face", "about": "These values are gathered from the members' own records, and the series may have further members that aren't given here. A pair of members is compared in the methods that have both. The methods disagree on it if two put it in opposite orders, each by more than any stated margin, and it's otherwise too close to tell if one is within that margin. Signs are counted likewise. A percentage is null where the mean size is within the margin. Agreement between methods doesn't show that they're right.", "quantities": [{"quantity": "the reaction's energy, in eV", "methods_and_checks": ["Plane-wave PAW DFT. rev-vdW-DF2 made the structures and vibrations, from starts that learned potentials proposed, and r²SCAN+rVV10, optB88-vdW and RPBE are single points on those structures. optB88-vdW is close kin to rev-vdW-DF2, so their agreement shows little, and RPBE has no dispersion, so it binds large fragments too weakly. A star marks what is adsorbed. Each fragment is alone in its cell on a clean face, where a film that grows is crowded and rough. Energies are electronic, with no zero-point energy unless they say so. Against 9 binding energies of H, O and small molecules on Ru, Rh and Ir, derived from measurements, the mean absolute error was 0.33 eV (29% of the mean size) in rev-vdW-DF2, 0.49 (43%) in r²SCAN+rVV10, 0.33 (29%) in optB88-vdW and 0.29 (25%) in RPBE. In rev-vdW-DF2, all of them were too strong. RPBE's error is mostly that of NH₃ and two alkanes, which it binds too weakly or not at all. In rev-vdW-DF2, 7 differences between them of over 0.2 eV (0.61 on average) were 25% off, and 100% had the right sign. So rev-vdW-DF2 missed our pass mark (0.2 eV and 25%, with differences under 50% off and 85% right in sign). Trends between faces are barely tested. No measured case had a halogen, a precursor or a large ligand, or was on Mo or a compound."], "members": [{"member": "C49-TiSi₂(021)", "rev-vdW-DF2": -0.31, "r²SCAN+rVV10": -0.43, "optB88-vdW": -0.34, "RPBE": -0.53}, {"member": "C54-TiSi₂(111)", "rev-vdW-DF2": 0.18, "r²SCAN+rVV10": 0.13, "optB88-vdW": 0.21, "RPBE": -0.01}, {"member": "C54-TiSi₂(131)", "rev-vdW-DF2": -0.04, "r²SCAN+rVV10": -0.03, "optB88-vdW": 0.01, "RPBE": -0.01}, {"member": "CoSi(100)", "rev-vdW-DF2": 0.32, "r²SCAN+rVV10": 0.36, "optB88-vdW": 0.31, "RPBE": 0.28}, {"member": "CoSi₂(110)", "rev-vdW-DF2": 0.04, "r²SCAN+rVV10": -0.06, "optB88-vdW": 0.09, "RPBE": -0.33}, {"member": "CoSi₂(111)", "rev-vdW-DF2": 0.05, "r²SCAN+rVV10": -0.06, "optB88-vdW": 0.11, "RPBE": 0.03}, {"member": "CsCl-type RuSi(110)", "rev-vdW-DF2": 0.17, "r²SCAN+rVV10": 0.23, "optB88-vdW": 0.16, "RPBE": 0.18}, {"member": "HfSi(210)", "rev-vdW-DF2": 0.05, "r²SCAN+rVV10": 0.11, "optB88-vdW": 0.06, "RPBE": 0.08}, {"member": "IrSi(011)", "rev-vdW-DF2": -0.21, "r²SCAN+rVV10": -0.28, "optB88-vdW": -0.18, "RPBE": -0.2}, {"member": "MnP-type RhSi(011)", "rev-vdW-DF2": 0.06, "r²SCAN+rVV10": 0.06, "optB88-vdW": 0.02, "RPBE": 0.02}, {"member": "Mo(110)", "rev-vdW-DF2": -0.31, "r²SCAN+rVV10": -0.38, "optB88-vdW": -0.26, "RPBE": -0.73}, {"member": "Mo(111)", "rev-vdW-DF2": -0.18, "r²SCAN+rVV10": -0.2, "optB88-vdW": -0.18, "RPBE": -0.21}, {"member": "Mo(321)", "rev-vdW-DF2": -0.54, "r²SCAN+rVV10": -0.64, "optB88-vdW": -0.52, "RPBE": -0.57}, {"member": "Mo₃Si(110)", "rev-vdW-DF2": 0.35, "r²SCAN+rVV10": 0.38, "optB88-vdW": 0.36, "RPBE": 0.46}, {"member": "Mo₅Si₃(110)", "rev-vdW-DF2": -0.18, "r²SCAN+rVV10": -0.24, "optB88-vdW": -0.11, "RPBE": -0.15}, {"member": "NbSi₂(10-12)", "r²SCAN+rVV10": -0.18, "optB88-vdW": -0.05, "RPBE": -0.05}, {"member": "NiSi(010)", "rev-vdW-DF2": -0.42, "r²SCAN+rVV10": -0.53, "optB88-vdW": -0.46, "RPBE": -0.43}, {"member": "NiSi(111)", "rev-vdW-DF2": -0.47, "r²SCAN+rVV10": -0.66, "optB88-vdW": -0.39, "RPBE": -0.4}, {"member": "NiSi₂(111)", "rev-vdW-DF2": -0.11, "r²SCAN+rVV10": -0.23, "optB88-vdW": -0.06, "RPBE": -0.13}, {"member": "PtSi(011)", "rev-vdW-DF2": -0.33, "r²SCAN+rVV10": -0.54, "optB88-vdW": -0.25, "RPBE": -0.42}, {"member": "ScSi(010)", "rev-vdW-DF2": -0.22, "r²SCAN+rVV10": -0.22, "optB88-vdW": -0.15, "RPBE": -0.08}, {"member": "TaSi₂(10-12)", "rev-vdW-DF2": -0.06, "r²SCAN+rVV10": -0.08, "optB88-vdW": 0.08, "RPBE": 0.09}, {"member": "TiSi(210)", "rev-vdW-DF2": 0.09, "r²SCAN+rVV10": 0.16, "optB88-vdW": 0.11, "RPBE": 0.14}, {"member": "Ti₅Si₃(0001)", "note": "SiH2N(CH3)2* has no spin in r²SCAN+rVV10, which would make the slab a stronger magnet. Its energy includes rev-vdW-DF2's change with spin less the clean slab's, of -0.01 eV. SiH2N(CH3)2* had the program's warning on its electronic state: unconfirmed state. SiHN(CH3)2* has no spin in r²SCAN+rVV10, which would make the slab a stronger magnet. Its energy includes rev-vdW-DF2's change with spin less the clean slab's, of -0.01 eV. SiHN(CH3)2* had the program's warning on its electronic state: unconfirmed state. H* has no spin in r²SCAN+rVV10, which would make the slab a stronger magnet. Its energy includes rev-vdW-DF2's change with spin less the clean slab's, of -0.03 eV. H* had the program's warning on its electronic state: changed order, unconfirmed state.", "rev-vdW-DF2": -0.75, "r²SCAN+rVV10": -0.76, "optB88-vdW": -0.73, "RPBE": -0.67}, {"member": "W(110)", "rev-vdW-DF2": -0.33, "r²SCAN+rVV10": -0.4, "optB88-vdW": -0.26, "RPBE": -0.25}, {"member": "ZrSi₂(021)", "rev-vdW-DF2": -0.31, "r²SCAN+rVV10": -0.4, "optB88-vdW": -0.2, "RPBE": -0.35}, {"member": "hexagonal MoSi₂(10-11)", "note": "SiH2N(CH3)2* moves an atom of the slab by 0.89 Å, so it doesn't simply lie on the face as that was cut.", "rev-vdW-DF2": -0.53, "r²SCAN+rVV10": -0.56, "optB88-vdW": -0.51, "RPBE": -0.51}, {"member": "tetragonal MoSi₂(110)", "rev-vdW-DF2": -0.02, "r²SCAN+rVV10": -0.08, "optB88-vdW": 0.04, "RPBE": 0.02}, {"member": "tetragonal MoSi₂(112)", "note": "SiHN(CH3)2* moves an atom of the slab by 0.82 Å, so it doesn't simply lie on the face as that was cut.", "rev-vdW-DF2": -0.1, "r²SCAN+rVV10": -0.17, "optB88-vdW": -0.02, "RPBE": -0.2}, {"member": "tetragonal WSi₂(112)", "note": "SiHN(CH3)2* moves an atom of the slab by 0.81 Å, so it doesn't simply lie on the face as that was cut.", "rev-vdW-DF2": -0.09, "r²SCAN+rVV10": -0.24, "optB88-vdW": 0.0, "RPBE": -0.12}, {"member": "δ-Ni₂Si(100)", "rev-vdW-DF2": 0.24, "r²SCAN+rVV10": 0.31, "optB88-vdW": 0.25}]}, {"quantity": "the barrier, as the rise from the reactants to the highest of them, the top and the products, in eV"}]}